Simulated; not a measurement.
{"formula": "FePtInO6", "space_group": "P4_2nm", "property": "magnetic ordering temperature, exchange couplings and magnons", "method": {"name": "r²SCAN linear response, with a classical Monte Carlo", "program": "The DFT code and UppASD 6.0.2", "known_error": "On insulators it came within a fifth of the measured ordering temperature for 10 of 16 in our first test, but within a quarter for only 3 of 11 in a second, where it gave 0.5 to 5 times the measured one."}, "notes": ["The spins are turned slightly, with all the electrons free to relax, and the energy is mapped on E = −Σ J e·e over pairs of unit vectors, so a positive J favours parallel spins.", "The response is on a k-mesh of 75 points, with 372 empty bands and a smearing of 0.05 eV.", "The response leaves out the U with which the crystal was relaxed.", "The Curie–Weiss temperature is much rougher than an ordering temperature, and can have the wrong sign where couplings compete.", "An element's sites are numbered as they come in the structure.", "The values leave out spin–orbit coupling.", "The remaining notes are on the crystal's structure and ground state.", "The magnetic orders were compared without spin–orbit coupling, which is strong on Pt, and can change which is lowest.", "r²SCAN+U can choose the wrong magnetic order, or give one to a crystal that really has none."], "caution": "The crystal's structure or ground state is in some doubt; see the notes after the results.", "structure": {"cell": {"a": 4.652, "c": 9.524}, "sites": [["Fe", "2a", 0, 0, 0], ["Pt", "2a", 0, 0, 0.3323], ["In", "2a", 0, 0, 0.6646], ["O", "4c", 0.1818, 0.1818, 0.1676], ["O", "4c", 0.1998, 0.1998, 0.4866], ["O", "4c", 0.2098, 0.2098, 0.8384]], "relaxed_in": "r²SCAN+U (U = 2.5 eV on Fe)", "starting_structure": "a calculated one from the Alexandria database"}, "values": {"neel_temperature_K": null}, "ground_state": {"method": "r²SCAN+U", "program": "dft", "energy_above_hull_meV_per_atom": 189, "magnetic_order": "antiferromagnetic"}, "notes_on_the_results": {"notes": ["Since this calculation closes the gap, none of the figures below is given as a value.", "In this calculation it is a metal, although the ground state has a gap, so what follows are a metal's couplings and may be far from the insulator's. Its spins are Fe 4.29 and Pt 1.24 μB, with what they induce around them. The moments on O1 (0.14 μB), O2 (0.10 μB) and O3 (0.18 μB) count as induced, and not as spins.", "The chief couplings in meV, each with the first atom's number of such neighbours and how their spins lie: Fe–Pt +6.35 (1 at 3.16 Å, parallel), −7.70 (2 at 3.66 Å, opposed), +3.44 (2 at 3.66 Å, parallel), −2.95 (4 at 5.63 Å, opposed); Pt–Pt −4.98 (4 at 4.65 Å, opposed); Fe–Fe +4.38 (4 at 5.79 Å, parallel), −1.62 (4 at 5.79 Å, opposed), +7.49 (2 at 6.58 Å, parallel), +2.01 (2 at 6.58 Å, parallel).", "All of one atom's couplings add up to: Fe +82.7, Pt +65.2 meV. In such a sum each counts as positive where it favours this order. The model fades them out between 7 and 14 Å, and each sum is of the faded ones, though the chief couplings are given whole. In the model, parallel spins lie 42 meV per spin above this order, with the structure held.", "In the model this order is stable against every small turn, so no spiral, canting or other order lies lower.", "In a classical Monte Carlo (UppASD) it orders at 242 K, against 290 K in mean field. The Curie–Weiss temperature is +70 K.", "Magnons, by UppASD's linear spin-wave theory without anisotropy: their band is 108 meV wide, and long waves travel at 13 km/s. The higher magnons would be broadened by the electrons' spin flips.", "The remaining notes are on the crystal's structure and ground state.", "The ground state's band edges weren't searched for again with spin–orbit coupling, so its gap with that may be too wide.", "The crystal has moments on Pt, which has no U, and in our tests on such compounds so narrow a gap in r²SCAN+U was typically a seventh of HSE06's."]}, "run_times": {"this_property": ["r²SCAN single point (36 atoms, 32 k-points, spin-polarised, light settings): 67 s on 4 vCPUs (AMD EPYC).", "r²SCAN single point with exchange couplings (36 atoms, 75 k-points, spin-polarised): 17 min on 16 vCPUs (AMD EPYC).", "UppASD, classical Heisenberg Monte Carlo temperature scan with the model's ground state and spin waves (8 spins and 852 couplings per cell, supercells of some thousands of spins): 21 s on 16 vCPUs (Intel Xeon).", "Together these used 4.8 vCPU-hours."]}}